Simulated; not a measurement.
{"formula": "SrPtGa2Si", "space_group": "Imm2", "property": "optical response and colour of a metal", "method": {"name": "r²SCAN", "program": "dft", "known_error": "In our tests on 21 metals, its reflectance near 633 nm missed the measured one by 4 percentage points in the median, but by 19 to 28 in copper, TiN and AuAl₂, and in an earlier test by 38 in VN."}, "notes": ["The spectrum is that of independent particles, without local fields or spin–orbit coupling. The free electrons' damping isn't calculated, but taken as 0.1 eV. The transitions between bands are smeared by 0.1 eV, and their lifetimes, which would smooth peaks and dips, are left out.", "A reflectance is a flat surface's at normal incidence, and the colour is that of its mirror reflection in daylight. They and ε are means over polarisations. The film is free-standing and has that mean ε, and the sunlight is AM1.5G. The sphere is far smaller than the wavelength, and a value for a range is a mean over photon energy. The dip is the lowest clear local minimum from 390 to 750 nm, and its place is only rough.", "The lowest plasmon is taken as the first energy at which ε₁ rises through zero with an ε₂ under 2, or under 5 if that zero is sharp. The strongest peak of energy loss can lie far higher. Over 8 eV ε₁ often grazes zero, so the plasmon can be many eV wide, and another zero could have counted. Its energy hasn't been tested against measurement."], "structure": {"cell": {"a": 4.245, "b": 4.256, "c": 10.68}, "sites": [["Sr", "2a", 0, 0, 0], ["Pt", "2b", 0, 0.5, 0.259], ["Ga", "2a", 0, 0, 0.6152], ["Ga", "2b", 0, 0.5, 0.7481], ["Si", "2a", 0, 0, 0.376]], "relaxed_in": "r²SCAN", "starting_structure": "a calculated one from the Alexandria database"}, "values": {"unscreened_plasma_energy_of_free_electrons_eV": 5.03, "least_unscreened_plasma_energy_over_polarisations_eV": 4.16, "polarisation_of_plasmon_and_onset": "along b", "lowest_plasmon_eV": 14.33, "interband_onset_eV": null, "reflectance_percent": {"450 nm": 55, "550 nm": 54, "633 nm": 48, "650 nm": 49}, "permittivity_at_633_nm": {"ε1": 4.4, "ε2": 17}, "dip_in_reflectance": {"wavelength_nm": 620, "reflectance_percent": 48}, "interband_ε2": {"0.5 eV": 25, "0.75 eV": 21, "1 eV": 28, "1.25 eV": 23, "1.5 eV": 15, "2 eV": 17, "3 eV": 14, "5 eV": 5.9}, "colour_CIELAB": {"L*": 77, "a*": -4, "b*": -3, "C*": 5}, "sunlight_absorbed_by_an_opaque_piece_percent": 43, "daylight_through_a_10_nm_film_percent": 22, "width_of_hyperbolic_range_eV": 0.0, "absorption_of_a_small_sphere_in_water_um2_per_um3": {"400 to 700 nm": 14, "700 to 1350 nm": 6.7}, "mean_interband_ε2_from_800_to_2500_nm": 22}, "ground_state": {"method": "r²SCAN", "program": "dft", "energy_above_hull_meV_per_atom": 78, "magnetic_order": "none"}, "notes_on_the_results": {"notes": ["The free electrons' plasma energy is 5.03 eV (5.3 along a, 5.5 along b and 4.2 along c). The plasmon is given for light polarised along b, where the crystal conducts best. That polarisation's ε₁ first rises through zero at 1.60 eV, but with an ε₂ of 16 that is too damped to count as a plasmon. The lowest zero that is sharp, or has little loss, is the plasmon at 14.33 eV.", "Up to 8 eV, the mean ε₂ of the transitions between bands has local peaks of 29 at 1.1 eV, 22 at 2.3 eV and 8.4 at 5.6 eV. For light polarised along b, the ε₂ of the transitions between bands is already over 1 at 0.3 eV, the lowest energy that is looked at, so no onset is given. A clear window, in which it stays under 1 just above the plasmon, is looked for only where the plasmon lies under 5 eV.", "At 633 nm, depending on the polarisation, it reflects 48% along a, 47% along b and 49% along c, a contrast of 2 points.", "Between 0.5 and 5 eV, a small sphere of it in water absorbs with its most prominent peak at 4.92 eV, where its cross-section for each volume is 72 μm² per μm³ and ε is −1.2 + 5.9i for the polarisation that absorbs most. The sphere's plasmon needs ε₁ near −3.5 and a small ε₂.", "From 1.35 eV to 1.91 eV, ε₁ is negative for one polarisation and positive for another, and that is the widest of several such stretches. But to count as hyperbolic it has to be larger in size than ε₂ in both, and no such range is 0.05 eV wide. Within that stretch it comes nearest at 1.49 eV, where ε is −7.6 + 21i along a, −4.8 + 15i along b and 4.4 + 11i along c."]}, "run_times": {"this_property": ["r²SCAN single point with independent-particle optics (5 atoms, 600 k-points, 69 bands, k·p interpolation between the k-points): 58 s on 4 vCPUs (AMD EPYC)."]}}